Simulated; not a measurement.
{"fragment": "SiI", "formula": "SiI", "face": "CoSi(100)", "about": "Part of a network of reactions for the thermal atomic layer deposition of CoSi on itself. The slab was cut from the crystal at rev-vdW-DF2's lattice (a = 4.419 Å), and is 7.5 Å thick, with its lowest 50% of atoms held and Co and Si outermost. In rev-vdW-DF2 it had the lowest surface energy, by only 1 to 3%, of 29 endings of 6 low-index faces that aren't polar, each in its smallest cell, at chemical potentials midway between those of the film's equilibria with its two neighbouring solids. In rev-vdW-DF2's tests of this slab with Cl, CO and an adatom, a finer k-mesh than the energies' moved an energy of adsorption by up to 0.008 eV (0.5%), a wider cell (where the site was the same) by 0.005 eV (0.3%), and more held layers by 0.01 eV (0.7%), where the percentages are of those energies' mean size. The clean slab has no moment in rev-vdW-DF2, but r²SCAN+rVV10 has a magnetic state that is 20 meV an atom lower, which isn't used.", "method": "Plane-wave PAW DFT. rev-vdW-DF2 made the structures and vibrations, from starts that learned potentials proposed, and r²SCAN+rVV10, optB88-vdW and RPBE are single points on those structures. optB88-vdW is close kin to rev-vdW-DF2, so their agreement shows little, and RPBE has no dispersion, so it binds large fragments too weakly. A star marks what is adsorbed. Each fragment is alone in its cell on a clean face, where a film that grows is crowded and rough. Energies are electronic, with no zero-point energy unless they say so. The slab is Co48Si48, with its lowest 48 atoms held, in a cell of 1.17 nm² by 22.5 Å, with a dipole correction. Its k-mesh is 2×2 shifted for structures and 3×3 for energies, which are extrapolated from a Gaussian smearing of 0.2 eV. Each energy had a search for lower electronic states. rev-vdW-DF2's also tested for a magnet, and the other methods have spin only where it found one. Free molecules and solids were relaxed in rev-vdW-DF2 too, in cells and meshes of their own, and each method has one cutoff for them and the slab. Atoms count as bonded within 1.22 times the sum of their covalent radii plus 0.1 Å, and hollows of different stacking aren't told apart. Wavenumbers are with the slab held still, so by the reduced mass the stretch of a bond to one of its atoms is too low, by up to about half where that atom is much the lighter.", "search": "The learned potential PET-MAD relaxed 40 starts, which were made by docking it at random sites. It then tried 16 changes to the lowest. Another learned potential relaxed 48 more starts. DFT relaxed 3 of the proposed structures.", "known_errors": ["Against 9 binding energies of H, O and small molecules on Ru, Rh and Ir, derived from measurements, the mean absolute error was 0.33 eV (29% of the mean size) in rev-vdW-DF2, 0.49 (43%) in r²SCAN+rVV10, 0.33 (29%) in optB88-vdW and 0.29 (25%) in RPBE. In rev-vdW-DF2, all of them were too strong. RPBE's error is mostly that of NH₃ and two alkanes, which it binds too weakly or not at all. In rev-vdW-DF2, 7 differences between them of over 0.2 eV (0.61 on average) were 25% off, and 100% had the right sign. So rev-vdW-DF2 missed our pass mark (0.2 eV and 25%, with differences under 50% off and 85% right in sign). Trends between faces are barely tested. No measured case had a halogen, a precursor or a large ligand, or was on Mo or a compound.", "A random 75 early fragments were searched again, about three times as hard and from another seed. In rev-vdW-DF2 that found a state over 0.1 eV lower (3% of a mean formation energy) in 6 of them, by at most 0.8 eV. The larger ones among them had had about 50 to 65 starts on PET-MAD, where later ones have 112."], "first_starts_that_became_something_else_on_PET-MAD": {"I* + Si*": 7}, "formation_energy_eV": {"reaction": "SiH4(g) + HI(g) → SiI* + 2.5 H2(g)", "rev-vdW-DF2": -2.04, "r²SCAN+rVV10": -2.08, "optB88-vdW": -1.92, "RPBE": -1.31, "range": "0.77 eV, 42% of their mean size (0.16 eV without RPBE)", "signs": "agree"}, "in_rev-vdW-DF2": {"bonded": "Si to 2 Co and 3 Si; I to 1 Co", "bonds_to_the_slab_Å": {"Si1–Co(s)": [2.35, 2.38], "Si1–Si(s)": [2.52, 2.68, 2.8], "I2–Co(s)": [2.57]}, "own_bonds_Å": {"Si1–I2": 2.9}, "bader_charge_e": -0.01, "bader_charges_e": {"Si1": 0.27, "I2": -0.29}, "work_function_eV": {"clean": 4.79, "with_it": 4.97}, "d_band_centre_of_the_bonded_atoms_when_clean_eV": -1.15, "largest_move_of_a_slab_atom_Å": 0.14, "wavenumbers_cm-1": "35 58 107 149 215 256", "poses_and_their_eV_above_it_on_the_structures_mesh": [["Si to 2 Co and 3 Si; I to 1 Co", 0.0], ["Si to 2 Co and 3 Si; I to 1 Co", 0.06]], "structure_Å": "Si1 0.00 0.00 1.29; I2 1.04 -2.42 2.50; Co(s) 0.45 -0.67 -0.95; Si(s) -0.58 1.66 -0.73; Si(s) -1.11 -2.18 -0.05; Si(s) 2.02 0.95 0.12; Co(s) -1.95 -0.03 -0.01; Co(s) 1.03 -3.17 0.04"}, "doubts": ["Some of these results are doubtful; see the notes after them."], "notes_on_the_results": {"doubts": ["In DFT 1 of its 3 starts didn't stay whole, and the lowest of those became I* + Si*, so this minimum may be a high and short-lived one, whose energy is no guide to how strongly the face binds it."]}, "run_times": ["a search for a fragment's poses with the learned potential PET-MAD (98 atoms): 263 s on 16 vCPUs (AMD EPYC).", "relaxations with a learned potential, and not DFT (98 atoms): 7 s on one shared H100.", "rev-vdW-DF2 relaxation of a slab, 4 runs (96 to 98 atoms): 26 to 142 s each on 16 vCPUs (AMD EPYC).", "rev-vdW-DF2 single point on a slab, with a search for lower electronic states, 3 runs (96 to 98 atoms): 20 to 1,526 s each on 16 vCPUs (AMD EPYC).", "r²SCAN+rVV10 single point on a slab, with a search for lower electronic states, 2 runs (96 to 98 atoms): 140 to 249 s each on 16 vCPUs (AMD EPYC, Intel Xeon).", "optB88-vdW single point on a slab, with a search for lower electronic states, 2 runs (96 to 98 atoms): 38 to 74 s each on 16 vCPUs (AMD EPYC).", "RPBE single point on a slab, with a search for lower electronic states, 2 runs (96 to 98 atoms): 33 to 64 s each on 16 vCPUs (AMD EPYC).", "rev-vdW-DF2 force constants of an adsorbate by finite differences in the DFT code (98 atoms): 246 s on 16 vCPUs (AMD EPYC)."]}